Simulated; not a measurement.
{"material": "amorphous Al₃₉Ta₃₆Ti₂₅ oxide", "nominal_atomic_percent": {"Al": 13.07, "O": 66.5, "Ta": 12.06, "Ti": 8.38}, "how_its_cells_were_made": "The learned potential PET-MAD-S 1.6 cooled 6 melts of about 100 atoms (starting temperature 3400 to 4400 K) at 75 to 97 K/ps, with its pressure corrected to DFT's, to 45% of their starting temperature, and then to 300 K in a few ps. VASP, in r²SCAN+rVV10 without spin, then relaxed each glass's atoms and volume at 0 K. Springs kept the hot anions from pairing. So fast a quench leaves more disorder than a real glass has, and the composition may really crystallise or unmix.", "cell": "Number 1 of 6. One cell's values scatter about the glass's.", "atoms_in_the_cell": {"Al": 14, "O": 67, "Ta": 12, "Ti": 8}, "structure": {"method": "A learned potential's quench, last relaxed in r²SCAN+rVV10 by our DFT code.", "cubic_cell_side_angstrom": 10.582, "positions_angstrom": {"Al": [[1.32, 1.51, 7.46], [7.2, 5.31, 10.1], [4.56, 2.61, 0.6], [9.36, 6.67, 7.99], [4.52, 8.42, 2.28], [1.76, 1.04, 0.99], [10.17, 2.71, 0.82], [7.99, 3.74, 2.58], [4.14, 10.47, 10.36], [2.01, 4.48, 0.92], [5.98, 9.65, 4.27], [4.29, 3.27, 4.4], [9.68, 0.21, 9.74], [0.52, 4.47, 6.44]], "O": [[1.38, 2.84, 1.11], [4.83, 0.46, 8.74], [7.79, 6.89, 7.0], [3.18, 1.96, 4.01], [8.38, 2.37, 1.19], [8.84, 2.16, 6.44], [0.17, 4.68, 4.77], [0.91, 7.08, 3.71], [0.39, 6.89, 9.06], [8.62, 1.38, 8.84], [0.45, 0.16, 8.31], [8.17, 7.73, 4.64], [6.55, 1.65, 7.56], [5.1, 8.68, 8.41], [8.14, 8.08, 0.89], [2.31, 10.18, 10.2], [8.6, 6.37, 9.63], [9.75, 9.35, 2.93], [9.67, 5.06, 7.32], [7.03, 0.06, 5.35], [9.84, 8.14, 7.02], [1.89, 5.42, 6.93], [7.28, 4.01, 6.14], [4.53, 8.81, 0.53], [7.52, 4.1, 8.89], [9.44, 10.09, 5.73], [3.4, 7.3, 5.33], [5.14, 2.93, 9.58], [5.87, 0.33, 0.21], [4.37, 6.54, 2.46], [5.45, 4.15, 3.37], [0.35, 5.6, 0.86], [3.85, 6.71, 7.88], [3.77, 10.08, 5.91], [2.93, 1.95, 7.87], [7.6, 2.38, 3.72], [8.12, 5.12, 3.8], [7.13, 4.77, 1.26], [9.98, 3.4, 9.77], [0.44, 2.98, 7.35], [5.23, 2.39, 5.64], [3.29, 4.71, 4.76], [8.09, 0.0, 0.05], [0.04, 0.95, 0.45], [1.91, 5.1, 2.63], [7.32, 10.26, 2.89], [5.91, 8.58, 5.8], [5.57, 5.94, 5.46], [0.75, 8.3, 0.97], [5.65, 6.17, 10.26], [2.33, 4.77, 9.76], [1.36, 9.29, 4.68], [3.87, 4.14, 1.15], [3.5, 1.27, 0.73], [4.47, 4.21, 7.33], [4.45, 10.03, 3.43], [9.37, 6.75, 2.33], [2.81, 8.21, 2.76], [5.8, 2.24, 1.77], [2.66, 7.56, 9.82], [6.17, 8.21, 3.05], [9.81, 3.79, 2.3], [1.9, 8.74, 7.5], [1.77, 0.06, 2.57], [1.46, 0.73, 5.89], [7.53, 9.53, 8.02], [9.96, 9.0, 9.7]], "Ta": [[2.77, 0.2, 4.36], [0.01, 5.37, 3.06], [9.03, 3.24, 8.2], [6.84, 0.35, 9.01], [8.09, 8.86, 6.28], [9.86, 7.15, 0.39], [1.28, 8.91, 9.27], [7.16, 0.99, 1.54], [7.36, 5.69, 5.47], [7.25, 2.01, 5.55], [8.14, 8.37, 2.72], [4.71, 2.4, 7.84]], "Ti": [[3.88, 5.54, 6.3], [2.75, 6.57, 3.7], [0.53, 9.61, 6.26], [2.11, 6.07, 8.67], [4.57, 7.51, 9.62], [5.29, 5.08, 1.89], [0.95, 8.86, 2.75], [4.28, 8.51, 6.65]]}}, "density": {"method": "The volume that VASP's r²SCAN+rVV10 gave after the learned potential's quench.", "known_error": "It was 4% from the measured density (root mean square) in 45 oxide glasses and dense films.", "g_per_cm3": 5.61}, "thermal_conductivity": {"method": "Calculated by the harmonic theory of Allen and Feldman, in r²SCAN+rVV10 without spin, by our plane-wave PAW DFT code. That relaxed the cell's atoms again at its volume, to 0.003 eV/Å, and found its force constants by perturbation theory, at 500 eV and Γ. They were interpolated to 4×4×4 wavevectors, with the long-ranged forces of the Born charges. A mode's diffusivity sums its couplings to the others by the heat flux, and we gave that sum's delta function a Gaussian's standard deviation of 1.3 meV, which is four spacings of the lower half of the modes. The modes have Bose–Einstein statistics, and the structure is frozen at every temperature. Anharmonicity, the long free paths of sound waves, any electrons' heat and a film's interfaces are left out.", "known_error": "It usually reads low, and it failed its check on films. For about 55 bulk oxide glasses at room temperature, it gave a median 0.8 of the measured value, and 0.65 to 1.1 for eight in ten. About a quarter of those were measured as diffusivities, which we multiplied by our own heat capacities. For 19 oxide and nitride films the median was 0.8 too, but that range was 0.5 to 1.6, and it predicted the changes between one laboratory's films no better than assuming none. In–Zn and In–Ga–Zn oxides read 0.45 to 0.75, and no oxide of Hf or Zr could be checked. Other temperatures are nearly unchecked, and the cold values can be much lower still, as Si₃N₄'s was at 100 K.", "at_300_k_w_per_m_k": 0.963, "along_x_y_and_z_at_300_k_w_per_m_k": [1.01, 0.919, 0.962], "by_temperature_w_per_m_k": {"100 K": 0.411, "150 K": 0.612, "200 K": 0.766, "250 K": 0.879, "300 K": 0.963, "400 K": 1.07, "500 K": 1.13, "600 K": 1.17}}, "dielectric_response": {"method": "Perturbation theory in r²SCAN+rVV10 by our DFT code, on a shifted 2×2×2 mesh, with the ions' part from the harmonic modes at Γ. One soft mode can dominate that part in a cell.", "known_error": "These weren't themselves checked against measurements. In 356 oxide cells both constants were a median 2% above those of a method in VASP, whose static constant erred by about 25% against measured oxides. That one was 1.6 to 1.8 times too high for five of nine films with much La or Zr, and only 0.4 to 0.6 of the four highest measured constants, those of Nb₂O₅, SrTa₂O₆, LaLuO₃ and a bismuth borate.", "electronic_dielectric_constant": 4.09, "static_dielectric_constant": 16.3, "mean_born_charges_e": {"Al": 3.23, "O": -2.24, "Ta": 5.68, "Ti": 4.63}}, "run_times": ["r²SCAN+rVV10 relaxation, perturbation theory with a field and Allen–Feldman sums in our DFT code (101 atoms): 465 s on 16 vCPUs (AMD EPYC)."]}